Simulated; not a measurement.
{"series": "Re on Mo in 2H-MoTe₂", "what_changes": "the dopant's concentration, and with it the shape of its ordered array", "about": "These values are gathered from the members' own records, and the series may have further members that aren't given here. A pair of members is compared in the methods that have both. The methods disagree on it if two put it in opposite orders, each by more than any stated margin, and it's otherwise too close to tell if one is within that margin. Signs are counted likewise. A percentage is null where the mean size is within the margin. Agreement between methods doesn't show that they're right.", "quantities": [{"quantity": "free electrons for each dopant, with holes negative", "methods_and_checks": ["Plane-wave PAW calculations in VASP 6.6.1 (our patched build) of ordered supercells with the undoped lattice, on r²SCAN's structures (with rVV10 in a layered host), with no spin–orbit coupling. Our own script unfolds their bands onto the host's."], "members": [{"member": "2% of the Mo sites (2.6×10²⁰ cm⁻³)", "note": "It lowers its site's symmetry to the point group mm2. Another site or form lies close, and the other methods might prefer it. In r²SCAN, TASK and LAK it has a moment. In r²SCAN, TASK and LAK other states lie between the host's edges, so the cell's own gap is narrower.", "r²SCAN": 0.0, "TASK": 0.0, "LAK": 0.0}, {"member": "3.12% of the Mo sites (4.1×10²⁰ cm⁻³)", "note": "It lowers its site's symmetry to the point group mm2. Another site or form lies close, and the other methods might prefer it. In r²SCAN, TASK and LAK it has a moment. In r²SCAN, TASK and LAK other states lie between the host's edges, so the cell's own gap is narrower.", "r²SCAN": 0.0, "TASK": 0.0, "LAK": 0.0}, {"member": "4.17% of the Mo sites (5.4×10²⁰ cm⁻³)", "note": "It lowers its site's symmetry to the point group mm2. Another site or form lies close, and the other methods might prefer it. In r²SCAN, TASK and LAK it has a moment. In r²SCAN, TASK and LAK other states lie between the host's edges, so the cell's own gap is narrower.", "r²SCAN": 0.0, "TASK": 0.0, "LAK": 0.0}, {"member": "12.5% of the Mo sites (1.6×10²¹ cm⁻³)", "note": "It lowers its site's symmetry to the point group mm2. Another site or form lies close, and the other methods might prefer it. In HSE06, r²SCAN, TASK and LAK it has a moment. In HSE06, r²SCAN and TASK a band edge isn't well defined. In LAK other states lie between the host's edges, so the cell's own gap is narrower.", "HSE06": 0.0, "r²SCAN": 0.0, "TASK": 0.0, "LAK": 0.0}], "agreement": {"margin": 0.15, "all methods": {"on_each_member's_sign": {"agree": 0, "disagree": 0, "too_close_to_tell": 4}, "on_each_pair's_order": {"agree": 0, "disagree": 0, "too_close_to_tell": 6}}, "TASK against r²SCAN": {"on_each_member's_sign": {"agree": 0, "disagree": 0, "too_close_to_tell": 4}, "on_each_pair's_order": {"agree": 0, "disagree": 0, "too_close_to_tell": 6}, "mean_difference": 0.0, "mean_absolute_difference_as_percent_of_the_mean_size": null, "mean_absolute_difference_in_changes_between_members_as_percent_of_their_mean_size": null}, "LAK against r²SCAN": {"on_each_member's_sign": {"agree": 0, "disagree": 0, "too_close_to_tell": 4}, "on_each_pair's_order": {"agree": 0, "disagree": 0, "too_close_to_tell": 6}, "mean_difference": 0.0, "mean_absolute_difference_as_percent_of_the_mean_size": null, "mean_absolute_difference_in_changes_between_members_as_percent_of_their_mean_size": null}}}, {"quantity": "the gap between the cell's own filled and empty bands, at the undoped lattice, in eV", "methods_and_checks": ["Plane-wave PAW calculations in VASP 6.6.1 (our patched build) of ordered supercells with the undoped lattice, on r²SCAN's structures (with rVV10 in a layered host), with no spin–orbit coupling. Our own script unfolds their bands onto the host's. It's over the k-points that were run, and counts the dopant's own bands. It's negative where they overlap, and isn't given where the carriers are clearly free or a band is partly filled."], "members": [{"member": "2% of the Mo sites (2.6×10²⁰ cm⁻³)", "note": "It lowers its site's symmetry to the point group mm2. Another site or form lies close, and the other methods might prefer it. In r²SCAN, TASK and LAK it has a moment. In r²SCAN, TASK and LAK other states lie between the host's edges, so the cell's own gap is narrower.", "r²SCAN": 0.314, "TASK": 0.451, "LAK": 0.495}, {"member": "3.12% of the Mo sites (4.1×10²⁰ cm⁻³)", "note": "It lowers its site's symmetry to the point group mm2. Another site or form lies close, and the other methods might prefer it. In r²SCAN, TASK and LAK it has a moment. In r²SCAN, TASK and LAK other states lie between the host's edges, so the cell's own gap is narrower.", "r²SCAN": 0.295, "TASK": 0.404, "LAK": 0.466}, {"member": "4.17% of the Mo sites (5.4×10²⁰ cm⁻³)", "note": "It lowers its site's symmetry to the point group mm2. Another site or form lies close, and the other methods might prefer it. In r²SCAN, TASK and LAK it has a moment. In r²SCAN, TASK and LAK other states lie between the host's edges, so the cell's own gap is narrower.", "r²SCAN": 0.294, "TASK": 0.373, "LAK": 0.47}, {"member": "12.5% of the Mo sites (1.6×10²¹ cm⁻³)", "note": "It lowers its site's symmetry to the point group mm2. Another site or form lies close, and the other methods might prefer it. In HSE06, r²SCAN, TASK and LAK it has a moment. In HSE06, r²SCAN and TASK a band edge isn't well defined. In LAK other states lie between the host's edges, so the cell's own gap is narrower.", "HSE06": 0.568, "r²SCAN": 0.088, "TASK": 0.179, "LAK": 0.346}], "agreement": {"margin": 0.01, "all methods": {"on_each_member's_sign": {"agree": 4, "disagree": 0}, "on_each_pair's_order": {"agree": 5, "disagree": 0, "too_close_to_tell": 1}}, "TASK against r²SCAN": {"on_each_member's_sign": {"agree": 4, "disagree": 0}, "on_each_pair's_order": {"agree": 5, "disagree": 0, "too_close_to_tell": 1}, "mean_difference": 0.104, "mean_absolute_difference_as_percent_of_the_mean_size": 42.0, "mean_absolute_difference_in_changes_between_members_as_percent_of_their_mean_size": 28.3}, "LAK against r²SCAN": {"on_each_member's_sign": {"agree": 4, "disagree": 0}, "on_each_pair's_order": {"agree": 5, "disagree": 0, "too_close_to_tell": 1}, "mean_difference": 0.197, "mean_absolute_difference_as_percent_of_the_mean_size": 79.3, "mean_absolute_difference_in_changes_between_members_as_percent_of_their_mean_size": 39.2}}}, {"quantity": "the change in the gap between the host's band edges, at the undoped lattice, in eV", "methods_and_checks": ["Plane-wave PAW calculations in VASP 6.6.1 (our patched build) of ordered supercells with the undoped lattice, on r²SCAN's structures (with rVV10 in a layered host), with no spin–orbit coupling. Our own script unfolds their bands onto the host's. None of these functionals has the carriers' dynamical screening, which narrows a real doped crystal's gap, and only the hybrid has part of their exchange. The gap's narrowing by carriers missed our check: for Si in β-Ga₂O₃ and Zn in GaAs, HSE06 gave only about 12% of that inferred from measurements, and the meta-GGAs about 5%. For 11 isovalent dopants in tetrahedral hosts and In₂O₃, HSE06's change of gap, with the lattice free, always had the measured sign, and a median error of 0.02 eV, or 18% (15 to 34% in the meta-GGAs). It missed our check on the differences between one host's dopants. The array's shape matters. For 147 dopants in two shapes of cell, scaled to one concentration, r²SCAN's change of gap differed by a median of 0.012 eV (28% of it), and for one in ten by over 0.04 eV, or more than its own size. The edges are the host's own, at Γ and at 0.58 of the way from Γ to K, and each is the mean of any states that the dopant splits, at one k-point of the cell. Its own states, a split-off one or another valley may lie further into the gap."], "members": [{"member": "2% of the Mo sites (2.6×10²⁰ cm⁻³)", "note": "It lowers its site's symmetry to the point group mm2. Another site or form lies close, and the other methods might prefer it. In r²SCAN, TASK and LAK it has a moment. In r²SCAN, TASK and LAK other states lie between the host's edges, so the cell's own gap is narrower.", "r²SCAN": 0.008, "TASK": 0.004, "LAK": 0.009}, {"member": "3.12% of the Mo sites (4.1×10²⁰ cm⁻³)", "note": "It lowers its site's symmetry to the point group mm2. Another site or form lies close, and the other methods might prefer it. In r²SCAN, TASK and LAK it has a moment. In r²SCAN, TASK and LAK other states lie between the host's edges, so the cell's own gap is narrower.", "r²SCAN": 0.0, "TASK": -0.014, "LAK": -0.003}, {"member": "4.17% of the Mo sites (5.4×10²⁰ cm⁻³)", "note": "It lowers its site's symmetry to the point group mm2. Another site or form lies close, and the other methods might prefer it. In r²SCAN, TASK and LAK it has a moment. In r²SCAN, TASK and LAK other states lie between the host's edges, so the cell's own gap is narrower.", "r²SCAN": 0.005, "TASK": -0.004, "LAK": 0.012}, {"member": "12.5% of the Mo sites (1.6×10²¹ cm⁻³)", "note": "It lowers its site's symmetry to the point group mm2. Another site or form lies close, and the other methods might prefer it. In HSE06, r²SCAN, TASK and LAK it has a moment. In HSE06, r²SCAN and TASK a band edge isn't well defined. In LAK other states lie between the host's edges, so the cell's own gap is narrower.", "LAK": -0.02}], "agreement": {"margin": 0.01, "all methods": {"on_each_member's_sign": {"agree": 0, "disagree": 0, "too_close_to_tell": 3}, "on_each_pair's_order": {"agree": 0, "disagree": 0, "too_close_to_tell": 3}}, "r²SCAN against LAK": {"on_each_member's_sign": {"agree": 0, "disagree": 0, "too_close_to_tell": 3}, "on_each_pair's_order": {"agree": 0, "disagree": 0, "too_close_to_tell": 3}, "mean_difference": -0.00167, "mean_absolute_difference_as_percent_of_the_mean_size": null, "mean_absolute_difference_in_changes_between_members_as_percent_of_their_mean_size": null}, "TASK against LAK": {"on_each_member's_sign": {"agree": 0, "disagree": 0, "too_close_to_tell": 3}, "on_each_pair's_order": {"agree": 1, "disagree": 0, "too_close_to_tell": 2}, "mean_difference": -0.0107, "mean_absolute_difference_as_percent_of_the_mean_size": null, "mean_absolute_difference_in_changes_between_members_as_percent_of_their_mean_size": null}}}, {"quantity": "the change in the gap once the lattice is free, in eV", "methods_and_checks": ["Plane-wave PAW calculations in VASP 6.6.1 (our patched build) of ordered supercells with the undoped lattice, on r²SCAN's structures (with rVV10 in a layered host), with no spin–orbit coupling. Our own script unfolds their bands onto the host's. None of these functionals has the carriers' dynamical screening, which narrows a real doped crystal's gap, and only the hybrid has part of their exchange. The gap's narrowing by carriers missed our check: for Si in β-Ga₂O₃ and Zn in GaAs, HSE06 gave only about 12% of that inferred from measurements, and the meta-GGAs about 5%. For 11 isovalent dopants in tetrahedral hosts and In₂O₃, HSE06's change of gap, with the lattice free, always had the measured sign, and a median error of 0.02 eV, or 18% (15 to 34% in the meta-GGAs). It missed our check on the differences between one host's dopants. The array's shape matters. For 147 dopants in two shapes of cell, scaled to one concentration, r²SCAN's change of gap differed by a median of 0.012 eV (28% of it), and for one in ten by over 0.04 eV, or more than its own size. The edges are the host's own, at Γ and at 0.58 of the way from Γ to K, and each is the mean of any states that the dopant splits, at one k-point of the cell. Its own states, a split-off one or another valley may lie further into the gap. To that is added the undoped host's change of gap, in r²SCAN+rVV10, under the strain that would free the doped cell."], "members": [{"member": "2% of the Mo sites (2.6×10²⁰ cm⁻³)", "note": "It lowers its site's symmetry to the point group mm2. Another site or form lies close, and the other methods might prefer it. In r²SCAN, TASK and LAK it has a moment. In r²SCAN, TASK and LAK other states lie between the host's edges, so the cell's own gap is narrower.", "r²SCAN": 0.005, "TASK": 0.002, "LAK": 0.007}, {"member": "3.12% of the Mo sites (4.1×10²⁰ cm⁻³)", "note": "It lowers its site's symmetry to the point group mm2. Another site or form lies close, and the other methods might prefer it. In r²SCAN, TASK and LAK it has a moment. In r²SCAN, TASK and LAK other states lie between the host's edges, so the cell's own gap is narrower.", "r²SCAN": -0.004, "TASK": -0.018, "LAK": -0.007}, {"member": "4.17% of the Mo sites (5.4×10²⁰ cm⁻³)", "note": "It lowers its site's symmetry to the point group mm2. Another site or form lies close, and the other methods might prefer it. In r²SCAN, TASK and LAK it has a moment. In r²SCAN, TASK and LAK other states lie between the host's edges, so the cell's own gap is narrower.", "r²SCAN": 0.0, "TASK": -0.01, "LAK": 0.006}, {"member": "12.5% of the Mo sites (1.6×10²¹ cm⁻³)", "note": "It lowers its site's symmetry to the point group mm2. Another site or form lies close, and the other methods might prefer it. In HSE06, r²SCAN, TASK and LAK it has a moment. In HSE06, r²SCAN and TASK a band edge isn't well defined. In LAK other states lie between the host's edges, so the cell's own gap is narrower.", "LAK": -0.035}], "agreement": {"margin": 0.01, "all methods": {"on_each_member's_sign": {"agree": 0, "disagree": 0, "too_close_to_tell": 3}, "on_each_pair's_order": {"agree": 0, "disagree": 0, "too_close_to_tell": 3}}, "r²SCAN against LAK": {"on_each_member's_sign": {"agree": 0, "disagree": 0, "too_close_to_tell": 3}, "on_each_pair's_order": {"agree": 0, "disagree": 0, "too_close_to_tell": 3}, "mean_difference": -0.00167, "mean_absolute_difference_as_percent_of_the_mean_size": null, "mean_absolute_difference_in_changes_between_members_as_percent_of_their_mean_size": null}, "TASK against LAK": {"on_each_member's_sign": {"agree": 0, "disagree": 0, "too_close_to_tell": 3}, "on_each_pair's_order": {"agree": 1, "disagree": 0, "too_close_to_tell": 2}, "mean_difference": -0.0107, "mean_absolute_difference_as_percent_of_the_mean_size": null, "mean_absolute_difference_in_changes_between_members_as_percent_of_their_mean_size": null}}}, {"quantity": "the lattice's mean linear strain over the dopants' density, in Å³", "methods_and_checks": ["r²SCAN+rVV10 in VASP 6.6.1 (our patched build): the stress of an ordered supercell, relaxed at the undoped lattice, over the host's stiffness. Against measured lattices, for 17 dopants in Si, Ge, diamond, GaAs, GaSb and two oxides, the median error in the strain over the dopants' density was 0.25 Å³, or 9%, with every sign right, which passed our check. In those oxides, Nb's in SrTiO₃ was 1% too large, and Sn's in In₂O₃ 37% too small. It has no layered host."], "members": [{"member": "2% of the Mo sites (2.6×10²⁰ cm⁻³)", "note": "It lowers its site's symmetry to the point group mm2. Another site or form lies close, and the other methods might prefer it. In r²SCAN, TASK and LAK it has a moment. In r²SCAN, TASK and LAK other states lie between the host's edges, so the cell's own gap is narrower.", "r²SCAN+rVV10": 0.22}, {"member": "3.12% of the Mo sites (4.1×10²⁰ cm⁻³)", "note": "It lowers its site's symmetry to the point group mm2. Another site or form lies close, and the other methods might prefer it. In r²SCAN, TASK and LAK it has a moment. In r²SCAN, TASK and LAK other states lie between the host's edges, so the cell's own gap is narrower.", "r²SCAN+rVV10": 0.19}, {"member": "4.17% of the Mo sites (5.4×10²⁰ cm⁻³)", "note": "It lowers its site's symmetry to the point group mm2. Another site or form lies close, and the other methods might prefer it. In r²SCAN, TASK and LAK it has a moment. In r²SCAN, TASK and LAK other states lie between the host's edges, so the cell's own gap is narrower.", "r²SCAN+rVV10": 0.24}, {"member": "12.5% of the Mo sites (1.6×10²¹ cm⁻³)", "note": "It lowers its site's symmetry to the point group mm2. Another site or form lies close, and the other methods might prefer it. In HSE06, r²SCAN, TASK and LAK it has a moment. In HSE06, r²SCAN and TASK a band edge isn't well defined. In LAK other states lie between the host's edges, so the cell's own gap is narrower.", "r²SCAN+rVV10": 0.06}]}, {"quantity": "the strain across c over the dopants' density, in Å³", "methods_and_checks": ["r²SCAN+rVV10 in VASP 6.6.1 (our patched build): the stress of an ordered supercell, relaxed at the undoped lattice, over the host's stiffness. Against measured lattices, for 17 dopants in Si, Ge, diamond, GaAs, GaSb and two oxides, the median error in the strain over the dopants' density was 0.25 Å³, or 9%, with every sign right, which passed our check. In those oxides, Nb's in SrTiO₃ was 1% too large, and Sn's in In₂O₃ 37% too small. It has no layered host."], "members": [{"member": "2% of the Mo sites (2.6×10²⁰ cm⁻³)", "note": "It lowers its site's symmetry to the point group mm2. Another site or form lies close, and the other methods might prefer it. In r²SCAN, TASK and LAK it has a moment. In r²SCAN, TASK and LAK other states lie between the host's edges, so the cell's own gap is narrower.", "r²SCAN+rVV10": 1.04}, {"member": "3.12% of the Mo sites (4.1×10²⁰ cm⁻³)", "note": "It lowers its site's symmetry to the point group mm2. Another site or form lies close, and the other methods might prefer it. In r²SCAN, TASK and LAK it has a moment. In r²SCAN, TASK and LAK other states lie between the host's edges, so the cell's own gap is narrower.", "r²SCAN+rVV10": 0.99}, {"member": "4.17% of the Mo sites (5.4×10²⁰ cm⁻³)", "note": "It lowers its site's symmetry to the point group mm2. Another site or form lies close, and the other methods might prefer it. In r²SCAN, TASK and LAK it has a moment. In r²SCAN, TASK and LAK other states lie between the host's edges, so the cell's own gap is narrower.", "r²SCAN+rVV10": 1.06}, {"member": "12.5% of the Mo sites (1.6×10²¹ cm⁻³)", "note": "It lowers its site's symmetry to the point group mm2. Another site or form lies close, and the other methods might prefer it. In HSE06, r²SCAN, TASK and LAK it has a moment. In HSE06, r²SCAN and TASK a band edge isn't well defined. In LAK other states lie between the host's edges, so the cell's own gap is narrower.", "r²SCAN+rVV10": 0.79}]}, {"quantity": "the strain along c over the dopants' density, in Å³", "methods_and_checks": ["r²SCAN+rVV10 in VASP 6.6.1 (our patched build): the stress of an ordered supercell, relaxed at the undoped lattice, over the host's stiffness. Against measured lattices, for 17 dopants in Si, Ge, diamond, GaAs, GaSb and two oxides, the median error in the strain over the dopants' density was 0.25 Å³, or 9%, with every sign right, which passed our check. In those oxides, Nb's in SrTiO₃ was 1% too large, and Sn's in In₂O₃ 37% too small. It has no layered host."], "members": [{"member": "2% of the Mo sites (2.6×10²⁰ cm⁻³)", "note": "It lowers its site's symmetry to the point group mm2. Another site or form lies close, and the other methods might prefer it. In r²SCAN, TASK and LAK it has a moment. In r²SCAN, TASK and LAK other states lie between the host's edges, so the cell's own gap is narrower.", "r²SCAN+rVV10": -1.44}, {"member": "3.12% of the Mo sites (4.1×10²⁰ cm⁻³)", "note": "It lowers its site's symmetry to the point group mm2. Another site or form lies close, and the other methods might prefer it. In r²SCAN, TASK and LAK it has a moment. In r²SCAN, TASK and LAK other states lie between the host's edges, so the cell's own gap is narrower.", "r²SCAN+rVV10": -1.4}, {"member": "4.17% of the Mo sites (5.4×10²⁰ cm⁻³)", "note": "It lowers its site's symmetry to the point group mm2. Another site or form lies close, and the other methods might prefer it. In r²SCAN, TASK and LAK it has a moment. In r²SCAN, TASK and LAK other states lie between the host's edges, so the cell's own gap is narrower.", "r²SCAN+rVV10": -1.38}, {"member": "12.5% of the Mo sites (1.6×10²¹ cm⁻³)", "note": "It lowers its site's symmetry to the point group mm2. Another site or form lies close, and the other methods might prefer it. In HSE06, r²SCAN, TASK and LAK it has a moment. In HSE06, r²SCAN and TASK a band edge isn't well defined. In LAK other states lie between the host's edges, so the cell's own gap is narrower.", "r²SCAN+rVV10": -1.41}]}]}